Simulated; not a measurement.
{"formula": "Cs3ICl6", "space_group": "Pbam", "property": "Bader charges", "method": {"name": "r²SCAN+rVV10, with Bader's analysis of the density", "program": "our DFT code", "known_error": "In our tests on over 100 crystals, our DFT code's and VASP's mean charges of an element differed by 0.01 e in the median, and by about 0.3 e at most, in perchlorates, where our DFT code's match a calculation with all the electrons."}, "notes": ["Sites are numbered by element in the order of the structure's list, and are given only where an element's atoms differ by 0.05 e or more.", "A Bader charge is not an oxidation state: in a salt it's usually smaller, and in an alloy it also counts how the atoms share the space.", "Our own script averages the atoms' charges, and gives any maximum of the density on a bond between two like atoms of a non-metal or metalloid to those atoms.", "The values leave out spin–orbit coupling.", "The remaining notes are on the crystal's structure and ground state.", "The gap of a halide in r²SCAN+rVV10 is typically 25 to 35% too narrow, by our tests.", "With spin–orbit coupling a gap in r²SCAN+rVV10 is usually too narrow, so it needn't be nearer the real one than the gap without."], "structure": {"cell": {"a": 9.919, "b": 16.909, "c": 4.224}, "sites": [["Cs", "2a", 0, 0, 0], ["Cs", "4g", 0.2237, 0.2691, 0], ["I", "2d", 0, 0.5, 0.5], ["Cl", "4h", 0.009, 0.164, 0.5], ["Cl", "4h", 0.0746, 0.6425, 0.5], ["Cl", "4h", 0.2373, 0.4452, 0.5]], "relaxed_in": "r²SCAN+rVV10", "starting_structure": "a calculated one from the Alexandria database"}, "values": {"mean_charges_e": {"Cs": 0.87, "I": 1.09, "Cl": -0.62}, "charges_of_unlike_sites_e": {"Cl1": -0.81, "Cl2": -0.52, "Cl3": -0.53}, "mean_basin_volumes_Å3": {"Cs": 37.6, "I": 29.9, "Cl": 33.8}}, "ground_state": {"method": "r²SCAN+rVV10", "program": "our DFT code", "energy_above_hull_meV_per_atom": 35, "magnetic_order": "none"}, "notes_on_the_results": {"notes": ["The basins leave out 2% of the cell, where the density is under 0.001 electrons per bohr³.", "The remaining notes are on the crystal's structure and ground state.", "The crystal's relaxation began in space group P2_1/c with 20 atoms in the primitive cell, and ended within 0.03 Å of the higher symmetry of space group Pbam."]}, "run_times": {"this_property": ["Our DFT code, r²SCAN+rVV10 single point with Bader charges (20 atoms, 60 k-points): 32 s on 16 vCPUs (Intel Xeon)."]}}